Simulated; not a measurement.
{"formula": "Y6AuTe2", "space_group": "P-62m", "property": "relaxed structure and formation energy", "method": {"name": "r²SCAN+rVV10", "program": "dft"}, "notes": ["A learned potential took the relaxation's first steps, and DFT finished it. No distortion of lower symmetry was looked for, except any that an order of spins or orbitals brings, so the crystal may be unstable against one.", "The values with spin–orbit coupling rest on a further run, with no atom moved and the spins started along c. All the others leave it out.", "The hull is built from a list of measured and predicted phases of these elements, in the same method. Most of those were relaxed by a learned potential and then loosely by DFT, which in a few left the potential's cell as it was.", "In our tests the cohesive energies of 22 transition metals missed by 0.4 eV per atom on average, and a compound carries its elements' errors in proportion.", "The states at the Fermi level are averaged over about 0.1 eV.", "A label such as Y1 counts that element's sites, in the structure's order.", "The formation energy is relative to hcp Y (ferromagnetic in r²SCAN+rVV10, unlike the real metal; the moments lower that metal by about 40 meV per Y atom), fcc Au and trigonal Te."], "caution": "Some of these results are doubtful; see the notes after them.", "structure": {"cell": {"a": 8.402, "c": 4.019}, "sites": [["Y", "3f", 0.4016, 0, 0], ["Y", "3g", 0.7499, 0, 0.5], ["Au", "1a", 0, 0, 0], ["Te", "2d", "1/3", "2/3", 0.5]], "relaxed_in": "r²SCAN+rVV10", "before_relaxation": {"source": "a calculated one from the Open Quantum Materials Database", "space_group": "P-62m", "cell": {"a": 8.463, "c": 3.991}, "sites": [["Y", "3f", 0.4034, 0, 0], ["Y", "3g", 0.7474, 0, 0.5], ["Au", "1a", 0, 0, 0], ["Te", "2d", "1/3", "2/3", 0.5]]}}, "values": {"formation_energy_eV_per_atom": -0.915, "energy_above_hull_meV_per_atom": 40, "cohesive_energy_eV_per_atom": 4.79, "band_gap_eV": 0.0, "states_at_fermi_level_per_eV_per_atom": 0.95, "unenhanced_sommerfeld_coefficient_mJ_per_K2_per_mol_of_atoms": 2.24, "density_g_per_cm3": 6.66, "volume_Å3_per_atom": 27.3, "magnetic_order": "ferromagnetic", "kind_of_order_is_decided_in_this_method": false, "net_moment_μB_per_formula_unit": 0.75, "formation_energy_with_spin_orbit_eV_per_atom": -0.923, "band_gap_with_spin_orbit_eV": 0.0, "dimensions_of_bonding": 3, "is_polar": false, "nearest_neighbours_Å": {"Y–Au": 2.91, "Y–Te": 3.21}, "neighbours": {"Y1": "4 Te at 3.26 Å, 1 Au at 3.37 Å and 6 Y (2 at 3.55 and 4 at 3.57 Å)", "Y2": "2 Au at 2.91 Å (87° apart), 2 Te at 3.21 Å and 8 Y (2 at 3.55, 4 at 3.57 and 2 at 3.64 Å)", "Au": "9 Y (6 at 2.91 and 3 at 3.37 Å)", "Te": "9 Y (3 at 3.21 and 6 at 3.26 Å)"}, "lowest_mixture_of_other_formulas": [{"formula": "Y7Au2Te2", "space_group": "Imm2", "share_of_atoms": 0.611, "formation_energy_eV_per_atom": -0.969, "structure_is_from": "the Materials Project"}, {"formula": "Y8Te3", "space_group": "C2/m", "share_of_atoms": 0.349, "formation_energy_eV_per_atom": -0.882, "structure_is_from": "the Materials Project"}, {"formula": "Y3Te2", "space_group": "Pnma", "share_of_atoms": 0.04, "formation_energy_eV_per_atom": -1.281, "structure_is_from": "Alexandria"}], "energy_above_that_mixture_meV_per_atom": 36}, "notes_on_the_results": {"notes": ["Through its 4 Te, Y1 shares edges with 8 Y, and corners with 16 Y (Y–Te–Y 67 to 142°). Through its 2 Te, Y2 shares edges with 2 Y, and corners with 12 Y (Y–Te–Y 67 to 142°). That count leaves out Au.", "The crystal lies 40 meV per atom above another structure of this formula, one built by analogy with a form of Y₆AgTe₂, in space group Pnma. That structure has a formation energy of −0.955 eV per atom and 28.5 Å³ per atom, and is listed with 36 atoms in its primitive cell. On its own mesh of k-points, that structure's gap is zero in r²SCAN+rVV10 (a full calculation may find another magnetic order, and a gap that differs by about 1 eV).", "The relaxed crystal is itself among the listed phases, one from OQMD.", "The magnetic order is undecided, since the lowest states are too close to rank with confidence. DFT often gives a metal weak moments that the real one lacks, so this one's may not be real.", "Its states at the Fermi level have no value with spin–orbit coupling, since the ground state and the further runs with it and without it don't all have the same net moment, which may or may not be the coupling's doing."], "on_the_method": {"known_error": "On compounds with a large volume per atom in our tests, it missed measured formation enthalpies by 0.06 eV per atom and volumes by 1.7% on average. Its competing phases and elements may have used any of our builds. Put on one zero, their energies agreed within 0.13 meV per atom in nine of ten, but about one magnetic run in fifty ended in another state."}}, "run_times": {"relaxation_and_ground_state": ["The learned potential PET-MAD, first guess at the structure, which DFT may not use (9 atoms): 14 s on 4 vCPUs (AMD EPYC).", "r²SCAN+rVV10 single point, 6 runs (9 atoms): from 11 s (225 k-points, light settings) to 37 s (250 k-points, spin-polarised, light settings) on 4 vCPUs (AMD EPYC), summing to 2.6 min.", "r²SCAN+rVV10 single point, 6 runs (spin-polarised): from 24 s (9 atoms, 225 k-points, light settings) to 66 s (18 atoms, 5×5×5 k-mesh, light settings) on 16 vCPUs, summing to 3.9 min.", "r²SCAN+rVV10 relaxation, 3 runs (9 atoms): from 16 s (432 k-points, 4 steps) to 33 s (225 k-points, spin-polarised, 5 steps) on 16 vCPUs (AMD EPYC), summing to 77 s.", "r²SCAN+rVV10 single point with band energies (9 atoms, 432 k-points, bands at 98 k-points, spin-polarised): 42 s on 16 vCPUs (AMD EPYC).", "r²SCAN+rVV10 single point with density of states (9 atoms, 112 k-points, 896-point k-mesh for the density of states, spin-polarised): 18 s on 16 vCPUs (AMD EPYC).", "r²SCAN+rVV10+SOC single point with density of states (9 atoms, 112 k-points, 896-point k-mesh for the density of states): 69 s on 16 vCPUs (Intel Xeon).", "Together these used 2.1 vCPU-hours."]}}